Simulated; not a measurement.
{"fragment": "SiF3CH3", "formula": "SiCH3F3", "face": "C54-TiSi₂(111)", "about": "Part of a network of reactions for the thermal atomic layer deposition of TiSi2 on itself. The slab was cut from the crystal at rev-vdW-DF2's lattice (a = 4.805, b = 8.267, c = 8.541 Å), and is 6.9 Å thick, with its lowest 42% of atoms held and Si outermost. In rev-vdW-DF2 it had the lowest surface energy of 26 endings of 9 low-index faces that aren't polar, each in its smallest cell, at chemical potentials midway between those of the film's equilibria with its two neighbouring solids. In rev-vdW-DF2's tests of this slab with Cl, CO and an adatom, a finer k-mesh than the energies' moved an energy of adsorption by up to 0.01 eV (1.1%), a wider cell (where the site was the same) by 0.006 eV (0.5%), and more held layers by 0.04 eV (3.5%), where the percentages are of those energies' mean size. The film is taken to be this form of the crystal, though it may grow in another, or be amorphous.", "method": "Plane-wave PAW DFT. rev-vdW-DF2 made the structures and vibrations, from starts that learned potentials proposed, and r²SCAN+rVV10, optB88-vdW and RPBE are single points on those structures. optB88-vdW is close kin to rev-vdW-DF2, so their agreement shows little, and RPBE has no dispersion, so it binds large fragments too weakly. A star marks what is adsorbed. Each fragment is alone in its cell on a clean face, where a film that grows is crowded and rough. Energies are electronic, with no zero-point energy unless they say so. The slab is Ti24Si48, with its lowest 30 atoms held, in a cell of 1.36 nm² by 25 Å, with a dipole correction. Its k-mesh is 2×2 shifted for structures and 3×3 for energies, which are extrapolated from a Gaussian smearing of 0.2 eV. Each energy had a search for lower electronic states. rev-vdW-DF2's also tested for a magnet, and the other methods have spin only where it found one. Free molecules and solids were relaxed in rev-vdW-DF2 too, in cells and meshes of their own, and each method has one cutoff for them and the slab. Atoms count as bonded within 1.22 times the sum of their covalent radii plus 0.1 Å, and hollows of different stacking aren't told apart. Wavenumbers are with the slab held still, so by the reduced mass the stretch of a bond to one of its atoms is too low, by up to about half where that atom is much the lighter.", "search": "The learned potential PET-MAD relaxed 112 starts, which were made by bringing the free molecule down onto the face, so a form that lies behind a barrier isn't among them. It then tried 96 changes to the lowest. Another learned potential relaxed 144 more starts. DFT relaxed 5 of the proposed structures.", "known_errors": ["Against 9 binding energies of H, O and small molecules on Ru, Rh and Ir, derived from measurements, the mean absolute error was 0.33 eV (29% of the mean size) in rev-vdW-DF2, 0.49 (43%) in r²SCAN+rVV10, 0.33 (29%) in optB88-vdW and 0.29 (25%) in RPBE. In rev-vdW-DF2, all of them were too strong. RPBE's error is mostly that of NH₃ and two alkanes, which it binds too weakly or not at all. In rev-vdW-DF2, 7 differences between them of over 0.2 eV (0.61 on average) were 25% off, and 100% had the right sign. So rev-vdW-DF2 missed our pass mark (0.2 eV and 25%, with differences under 50% off and 85% right in sign). Trends between faces are barely tested. No measured case had a halogen, a precursor or a large ligand, or was on Mo or a compound.", "A random 75 early fragments were searched again, about three times as hard and from another seed. In rev-vdW-DF2 that found a state over 0.1 eV lower (3% of a mean formation energy) in 6 of them, by at most 0.8 eV. The larger ones among them had had about 50 to 65 starts on PET-MAD, where later ones have 112."], "adsorption_energy_eV": {"reaction": "SiF3CH3(g) → SiF3CH3*", "rev-vdW-DF2": -0.27, "r²SCAN+rVV10": -0.3, "optB88-vdW": -0.36, "RPBE": 0.11, "range": "0.47 eV, 181% of their mean size (0.09 eV without RPBE)", "signs": "differ, but only by RPBE's"}, "formation_energy_eV": {"reaction": "CH4(g) + SiH4(g) + 3 HF(g) → SiF3CH3* + 4 H2(g)", "rev-vdW-DF2": -4.14, "r²SCAN+rVV10": -4.42, "optB88-vdW": -4.38, "RPBE": -3.26, "range": "1.16 eV, 29% of their mean size (0.28 eV without RPBE)", "signs": "agree"}, "desorption": {"about": "Whole, by detailed balance with an ideal gas, assuming that every collision sticks with no barrier, on 15 sites a nm². It may react sooner. The adsorbate's atoms vibrate harmonically on a rigid slab, with imaginary modes and those under 50 cm⁻¹ raised to that, which understates the entropy of what is loosely bound.", "°C": [200, 300, 400], "rev-vdW-DF2_zero_point_change_on_adsorbing_eV": 0.01, "free_energy_of_adsorption_at_10_Pa_eV": {"rev-vdW-DF2": [0.86, 1.09, 1.31], "r²SCAN+rVV10": [0.84, 1.06, 1.28], "optB88-vdW": [0.78, 1.0, 1.22]}, "log10_rate_constant_per_s": {"rev-vdW-DF2": [13.1, 13.4, 13.6], "r²SCAN+rVV10": [12.8, 13.2, 13.4], "optB88-vdW": [12.2, 12.7, 13.0], "range": [0.9, 0.7, 0.6]}, "unbound_at_this_structure_or_too_weakly_bound_for_a_rate_in": ["RPBE"]}, "in_rev-vdW-DF2": {"bonded": "no bond to the slab", "bonds_to_the_slab_Å": "none, and the nearest contact is 3.25 Å", "own_bonds_Å": {"C1–H2": 1.1, "C1–H3": 1.1, "C1–H4": 1.1, "C1–Si5": 1.83, "Si5–F6": 1.59, "Si5–F7": 1.59, "Si5–F8": 1.59}, "bader_charge_e": -0.06, "bader_charges_e": {"C1": -0.78, "H2": 0.04, "H3": 0.04, "H4": 0.04, "Si5": 3.17, "F6": -0.86, "F7": -0.86, "F8": -0.84}, "work_function_eV": {"clean": 4.68, "with_it": 4.76}, "largest_move_of_a_slab_atom_Å": 0.02, "wavenumbers_cm-1": "18i 15 27 32 34 55 144 211 215 308 313 366 670 769 771 861 922 937 1261 1399 1401 2948 3023 3035", "poses_and_their_eV_above_it_on_the_structures_mesh": [["no bond to the slab", 0.0], ["no bond to the slab", 0.02]], "structure_Å": "C1 0.00 0.00 3.12; H2 0.69 -0.68 3.64; H3 -1.03 -0.21 3.45; H4 0.06 -0.21 2.04; Si5 0.44 1.75 3.45; F6 -0.55 2.77 2.74; F7 1.91 2.10 2.94; F8 0.40 2.08 5.01"}, "run_times": ["a search for a fragment's poses with the learned potential PET-MAD (80 atoms): 779 s on 16 vCPUs (AMD EPYC).", "relaxations with a learned potential, and not DFT (80 atoms): 19 s on one shared H100.", "rev-vdW-DF2 relaxation of a slab, 6 runs (72 to 80 atoms): 25 to 345 s each on 16 vCPUs (AMD EPYC).", "rev-vdW-DF2 single point on a slab, with a search for lower electronic states, 3 runs (72 to 80 atoms): 14 to 360 s each on 16 vCPUs (AMD EPYC).", "r²SCAN+rVV10 single point on a slab, with a search for lower electronic states, 2 runs (72 to 80 atoms): 85 to 226 s each on 16 vCPUs (AMD EPYC).", "optB88-vdW single point on a slab, with a search for lower electronic states, 2 runs (72 to 80 atoms): 27 to 71 s each on 16 vCPUs (AMD EPYC).", "RPBE single point on a slab, with a search for lower electronic states, 2 runs (72 to 80 atoms): 19 to 48 s each on 16 vCPUs (AMD EPYC).", "rev-vdW-DF2 force constants of an adsorbate by finite differences in the DFT code, 2 runs (80 atoms): 275 to 402 s each on 16 vCPUs (AMD EPYC, Intel Xeon)."]}